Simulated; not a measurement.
{"formula": "Y3Co2Ga", "space_group": "P4/mmm", "property": "relaxed structure and formation energy", "method": {"name": "r²SCAN", "program": "dft", "known_error": "On magnetic metals in our tests, it missed measured formation enthalpies by 0.08 eV per atom and volumes by 2% on average. Its competing phases and elements may have used any of our builds. Put on one zero, their energies agreed within 0.13 meV per atom in nine of ten, but about one magnetic run in fifty ended in another state."}, "notes": ["The hull is built from a list of measured and predicted phases of these elements, in the same method. Most of those were relaxed by a learned potential and then loosely by DFT, which in a few left the potential's cell as it was.", "In our tests the cohesive energies of 22 transition metals missed by 0.4 eV per atom on average, and a compound carries its elements' errors in proportion.", "The states at the Fermi level are averaged over about 0.1 eV.", "A label such as Y1 counts that element's sites, in the structure's order.", "The formation energy is relative to hcp Y (ferromagnetic in r²SCAN, unlike the real metal; the moments lower that metal by about 40 meV per Y atom), ferromagnetic fcc Co (lower in r²SCAN than its usual form) and α-Ga.", "Our list of phases has no other structure of this formula, so none was compared.", "r²SCAN puts the magnetic metals Cr, Fe and Co too low in energy beside many of their compounds, so one that has been made can seem unstable, most of all where that element is among its competing phases. In our tests, the formation energies of CoSb, Co₂P, Zr₂Co, HfCo₂, FeGe, FeSi and Cr₃Si lay about 0.1 to 0.2 eV per atom above measured ones, but those of Pt's alloys with Cr or Fe (CrPt₃, FePt, FePt₃ and Fe₃Pt) lay about as far below.", "r²SCAN can give a metal moments that are too large, or that the real one lacks, and can choose the wrong order."], "caution": "Some of these results are doubtful; see the notes after them.", "structure": {"cell": {"a": 3.457, "c": 10.428}, "sites": [["Y", "1a", 0, 0, 0], ["Y", "2g", 0, 0, 0.3196], ["Co", "2h", 0.5, 0.5, 0.1662], ["Ga", "1d", 0.5, 0.5, 0.5]], "relaxed_in": "r²SCAN", "before_relaxation": {"source": "a guess, made by putting other elements into a known structure and scaling its cell", "space_group": "P4/mmm", "cell": {"a": 3.208, "c": 11.641}, "sites": [["Y", "1a", 0, 0, 0], ["Y", "2g", 0, 0, 0.2923], ["Co", "2h", 0.5, 0.5, 0.1499], ["Ga", "1d", 0.5, 0.5, 0.5]]}}, "values": {"formation_energy_eV_per_atom": -0.307, "energy_above_hull_meV_per_atom": 37, "cohesive_energy_eV_per_atom": 4.42, "band_gap_eV": 0.0, "states_at_fermi_level_per_eV_per_atom": 0.42, "unenhanced_sommerfeld_coefficient_mJ_per_K2_per_mol_of_atoms": 0.98, "density_g_per_cm3": 6.05, "volume_Å3_per_atom": 20.77, "magnetic_order": "antiferromagnetic", "kind_of_order_is_decided_in_this_method": true, "net_moment_μB_per_formula_unit": 0.0, "dimensions_of_bonding": 3, "is_polar": false, "nearest_neighbours_Å": {"Y–Co": 2.92, "Y–Ga": 3.08}, "neighbours": {"Y1": "8 Co at 3.00 Å and 6 Y (2 at 3.33 and 4 at 3.46 Å)", "Y2": "4 Co at 2.92 Å, 4 Ga at 3.08 Å and 5 Y (1 at 3.33 and 4 at 3.46 Å)", "Co": "8 Y (4 at 2.92 and 4 at 3.00 Å) [cube]", "Ga": "8 Y at 3.08 Å"}, "shortest_distances_of_other_pairs_Å": {"Co–Co": 3.46, "Ga–Ga": 3.46, "Co–Ga": 3.48}, "lowest_mixture_of_other_formulas": [{"formula": "Y3Ga2", "space_group": "I4/mcm", "share_of_atoms": 0.417, "formation_energy_eV_per_atom": -0.653, "structure_is_from": "the Materials Project"}, {"formula": "YCo", "space_group": "R-3m", "share_of_atoms": 0.4, "formation_energy_eV_per_atom": -0.116, "structure_is_from": "the Materials Project"}, {"formula": "Y3Co8", "space_group": "Im-3m", "share_of_atoms": 0.183, "formation_energy_eV_per_atom": -0.14, "structure_is_by_analogy": true}], "energy_above_that_mixture_meV_per_atom": 37}, "notes_on_the_results": {"notes": ["DFT reaches this structure both by itself and after a learned potential has taken the relaxation's first steps. No distortion of lower symmetry was looked for, except any that an order of spins or orbitals brings, so the crystal may be unstable against one.", "The crystal's relaxation moved far from the starting structure."]}, "run_times": {"relaxation_and_ground_state": ["The learned potential PET-OMat, first guess at the structure, which DFT may not use (6 atoms): 9 s on 4 vCPUs (Intel Xeon).", "r²SCAN single point, 21 runs: from 7 s (6 atoms, 384 k-points, light settings) to 25 s (6 atoms, 784 k-points, spin-polarised) on 4 vCPUs (AMD EPYC), summing to 5.6 min.", "r²SCAN single point, 6 runs (spin-polarised): from 10 s (12 atoms, 192 k-points, light settings) to 31 s (24 atoms, 96 k-points, light settings) on 16 vCPUs (AMD EPYC), summing to 89 s.", "r²SCAN relaxation, 2 runs (spin-polarised): 11 s (6 atoms, 324 k-points, 5 steps) and 12 s (12 atoms, 144 k-points, 4 steps) on 16 vCPUs (AMD EPYC).", "r²SCAN relaxation, 2 runs (6 atoms, spin-polarised): 11 s (128 k-points, 3 steps) and 15 s (144 k-points, 6 steps) on 4 vCPUs (AMD EPYC).", "r²SCAN single point with band energies (12 atoms, 392 k-points, bands at 102 k-points, spin-polarised): 21 s on 16 vCPUs (AMD EPYC).", "Together these used 60 vCPU-minutes."]}}